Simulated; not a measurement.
{"formula": "Hf2Pd5Pt5", "space_group": "C2/m", "property": "Bader charges", "method": {"name": "r²SCAN, with Bader's analysis of the density", "program": "our DFT code", "known_error": "In our tests on over 100 crystals, our DFT code's and VASP's mean charges of an element differed by 0.01 e in the median, and by about 0.3 e at most, in perchlorates, where our DFT code's match a calculation with all the electrons."}, "notes": ["Sites are numbered by element in the order of the structure's list, and are given only where an element's atoms differ by 0.05 e or more.", "A Bader charge is not an oxidation state: in a salt it's usually smaller, and in an alloy it also counts how the atoms share the space.", "Our own script averages the atoms' charges, and gives any maximum of the density on a bond between two like atoms of a non-metal or metalloid to those atoms.", "Electrons between the atoms, as in an electride, count as an atom's unless the density has a maximum there.", "The values leave out spin–orbit coupling."], "structure": {"cell": {"a": 11.876, "b": 3.951, "c": 8.922, "beta": 115.72}, "sites": [["Hf", "4i", 0.0841, 0, 0.7529], ["Pd", "2a", 0, 0, 0], ["Pd", "4i", 0.1675, 0, 0.5009], ["Pd", "4i", 0.2538, 0, 0.2529], ["Pt", "2d", 0, 0.5, 0.5], ["Pt", "4i", 0.334, 0, 0.9963], ["Pt", "4i", 0.4185, 0, 0.7474]], "relaxed_in": "r²SCAN", "starting_structure": "a calculated one from the Alexandria database"}, "values": {"mean_charges_e": {"Hf": 1.96, "Pd": -0.18, "Pt": -0.6}, "charges_of_unlike_sites_e": {"Pd1": -0.13, "Pd2": -0.19, "Pd3": -0.2, "Pt1": -0.73, "Pt2": -0.61, "Pt3": -0.53}, "mean_basin_volumes_Å3": {"Hf": 11.6, "Pd": 15.3, "Pt": 17.8}}, "ground_state": {"method": "r²SCAN", "program": "our DFT code", "energy_above_hull_meV_per_atom": 19, "magnetic_order": "none"}, "run_times": {"this_property": ["Our DFT code, r²SCAN single point with Bader charges (12 atoms, 525 k-points): 17 s on 16 vCPUs (AMD EPYC)."]}}